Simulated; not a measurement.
{"material": "β-Al₁.₅In₀.₂₅Ga₀.₂₅O₃/β-Al₁.₂₅Ga₀.₇₅O₃ on β-Al₁.₂₅Ga₀.₇₅O₃(−201)", "family": "junctions of β-Ga₂O₃'s alloys", "design": {"substrate": "beta-Al1.25Ga0.75O3", "face": "-201", "first": "beta-Al1.5In0.25Ga0.25O3", "second": "beta-Al1.25Ga0.75O3"}, "junction": "β-Al₁.₅In₀.₂₅Ga₀.₂₅O₃/β-Al₁.₂₅Ga₀.₇₅O₃ on β-Al₁.₂₅Ga₀.₇₅O₃(−201)", "structure": "β-gallia", "substrate": "β-Al₁.₂₅Ga₀.₇₅O₃", "face": "(−201)", "method": {"program": "dft", "version": "0.2.0 for most permittivities and relaxations of superlattices", "settings": "PAW at 520 eV. Each layer is relaxed in r²SCAN as a strained bulk crystal. Its band edges are those of a dielectric-dependent hybrid, which is PBE0 with its share of exact exchange set once to the inverse of the layer's electronic permittivity in r²SCAN. r²SCAN adds the shifts from a finer k-mesh and from spin–orbit coupling. The potentials at the atoms of an r²SCAN superlattice line up the two layers, whose middles are held while the interfaces relax, and the barriers are the mean of its two interfaces'."}, "check_against_measurements": {"summary": "The barrier for electrons was compared with 10 measured junctions of β-(Al,Ga)₂O₃ on β-Ga₂O₃ (Bhuiyan et al., 2020, 2021 and 2023; Wakabayashi et al., 2018), each a valence offset from photoemission plus measured gaps, with up to 52% Al, which was rounded to eighths. Its mean error was 0.07 eV in a value and 0.12 eV in a change between two junctions, but nine of the ten come from one laboratory and are uncertain by 0.15 to 0.2 eV, and four are on (100), which isn't offered here since its calculated value depends by up to 0.2 eV on where the alloy's cell is cut. The barrier for holes, on which the type of alignment rests, failed its check, and the face's effect, alloys with In or more Al, other substrates and the gaps are unchecked.", "properties": {"barrier for electrons": {"bar": "met", "least_change_taken_as_resolved": "0.2 eV"}}, "failed": {"barrier for holes": "an error in a change of 0.133 eV, against a bar of 0.06 and 0.125 for predicting no change"}}, "warnings": "An alloy is one small ordered cell, the interfaces are undoped, and the atoms don't vibrate. Whether a layer could be grown, or would relax its strain, separate or take another structure, is untested.", "definitions": "The barrier for electrons is the second layer's conduction edge less the first's, and that for holes is the first's valence edge less the second's. Of the four methods, the last is the result, and the only one that the check against measurements speaks of. The substrate only sets the lattice in the plane. Strain is positive under tension, against a lattice that in an alloy is interpolated linearly between calculated ones.", "barriers_from_the_first_layer_into_the_second_eV": {"r²SCAN": {"electrons": 0.065, "holes": 0.213}, "HSE06": {"electrons": 0.104, "holes": 0.22}, "dielectric-dependent hybrid": {"electrons": 0.102, "holes": 0.199}, "that hybrid with spin–orbit coupling": {"electrons": 0.102, "holes": 0.199}}, "calculated_alignment": "straddling (type I)", "layers": [{"material": "β-Al₁.₅In₀.₂₅Ga₀.₂₅O₃", "is_an_ordered_model_of_an_alloy": true, "strains_along_the_cell_vectors_in_the_plane_percent": [-1.29, -1.04], "principal_strains_in_the_plane_percent": [-1.29, -1.04], "strain_along_the_growth_percent": 0.99, "mean_bonds_A": {"In–O": 2.119, "Al–O": 1.937, "Al–O in tetrahedra": 1.774, "Ga–O in tetrahedra": 1.818}, "electronic_permittivity_r2scan": 3.2, "share_of_exact_exchange": 0.312, "orbitals_of_the_edges_r2scan": {"valence": {"O 2p": 0.978, "Al 3p": 0.013}, "conduction": {"O 2s": 0.276, "O 2p": 0.124, "In 5s": 0.22, "In 5p": 0.006, "Al 3s": 0.192, "Al 3p": 0.021, "Ga 4s": 0.155, "Ga 4p": 0.007}}, "gap_eV": {"r²SCAN": 3.927, "HSE06": 5.019, "dielectric-dependent hybrid": 6.402, "that hybrid with spin–orbit coupling": 6.403}, "structure_before_relaxing_A": {"symbols": ["O", "O", "O", "O", "O", "O", "O", "O", "O", "O", "O", "O", "In", "Al", "Al", "Al", "Al", "Ga", "Al", "Al"], "cell": [[14.392992, 0.0, 0.0], [0.0, 2.958, 0.0], [3.401695, 0.0, 4.647457]], "positions": [[3.228155, 0.0, 1.008498], [10.424652, 1.479, 1.008498], [12.766521, 0.0, 1.022441], [5.570025, 1.479, 1.022441], [8.040373, 0.0, 1.231576], [15.236869, 1.479, 1.231576], [9.754314, 0.0, 3.415881], [2.557818, 1.479, 3.415881], [5.028166, 0.0, 3.625016], [12.224662, 1.479, 3.625016], [14.566532, 0.0, 3.638959], [7.370036, 1.479, 3.638959], [4.914028, 0.0, 0.027885], [12.110524, 1.479, 0.027885], [12.88066, 0.0, 4.619572], [5.684163, 1.479, 4.619572], [14.407276, 0.0, 1.789271], [7.210779, 1.479, 1.789271], [3.387412, 0.0, 2.858186], [10.583908, 1.479, 2.858186]]}, "structure_after_relaxing_A": {"symbols": ["O", "O", "O", "O", "O", "O", "O", "O", "O", "O", "O", "O", "In", "Al", "Al", "Al", "Al", "Ga", "Al", "Al"], "cell": [[14.392992, 0.0, 0.0], [0.0, 2.958, 0.0], [3.369655, 0.0, 4.660427]], "positions": [[3.032395, 0.0, 1.098255], [10.497829, 1.479, 0.957438], [12.768019, -0.0, 0.980742], [5.599691, 1.479, 1.244104], [8.172584, -0.0, 1.177512], [15.10874, 1.479, 1.286122], [9.956919, -0.0, 3.280975], [2.499504, 1.479, 3.429208], [4.819605, 0.0, 3.765117], [12.274887, 1.479, 3.634615], [14.557138, 0.0, 3.616832], [7.162661, 1.479, 3.625375], [4.938384, -0.0, -0.015205], [12.133292, 1.479, -0.032562], [12.94156, -0.0, 4.609533], [5.48036, 1.479, 4.712479], [14.332098, 0.0, 1.816092], [7.304996, 1.479, 1.790525], [3.289096, 0.0, 2.885718], [10.756711, 1.479, 2.741391]]}}, {"material": "β-Al₁.₂₅Ga₀.₇₅O₃", "is_an_ordered_model_of_an_alloy": true, "strains_along_the_cell_vectors_in_the_plane_percent": [0.0, 0.0], "principal_strains_in_the_plane_percent": [0.0, 0.0], "strain_along_the_growth_percent": -0.06, "mean_bonds_A": {"Al–O": 1.931, "Al–O in tetrahedra": 1.783, "Ga–O in tetrahedra": 1.837}, "electronic_permittivity_r2scan": 3.25, "share_of_exact_exchange": 0.308, "orbitals_of_the_edges_r2scan": {"valence": {"O 2p": 0.98, "Al 3p": 0.006, "Ga 4p": 0.006}, "conduction": {"O 2s": 0.308, "O 2p": 0.065, "Al 3s": 0.234, "Al 3p": 0.005, "Ga 4s": 0.379, "Ga 4p": 0.009}}, "gap_eV": {"r²SCAN": 4.205, "HSE06": 5.343, "dielectric-dependent hybrid": 6.704, "that hybrid with spin–orbit coupling": 6.704}, "structure_before_relaxing_A": {"symbols": ["O", "O", "O", "O", "O", "O", "O", "O", "O", "O", "O", "O", "Al", "Al", "Al", "Al", "Al", "Ga", "Ga", "Ga"], "cell": [[14.392992, 0.0, 0.0], [0.0, 2.958, 0.0], [3.356877, 0.0, 4.594288]], "positions": [[3.21843, 0.0, 0.99696], [10.414926, 1.479, 0.99696], [12.756661, 0.0, 1.010743], [5.560165, 1.479, 1.010743], [8.028497, 0.0, 1.217486], [15.224993, 1.479, 1.217486], [9.721372, 0.0, 3.376801], [2.524876, 1.479, 3.376801], [4.993208, 0.0, 3.583544], [12.189704, 1.479, 3.583544], [14.531439, 0.0, 3.597327], [7.334943, 1.479, 3.597327], [4.913759, 0.0, 0.027566], [12.110255, 1.479, 0.027566], [12.83611, 0.0, 4.566722], [5.639614, 1.479, 4.566722], [14.390021, 0.0, 1.768801], [7.193524, 1.479, 1.768801], [3.359848, 0.0, 2.825487], [10.556345, 1.479, 2.825487]]}, "structure_after_relaxing_A": {"symbols": ["O", "O", "O", "O", "O", "O", "O", "O", "O", "O", "O", "O", "Al", "Al", "Al", "Al", "Al", "Ga", "Ga", "Ga"], "cell": [[14.392992, 0.0, 0.0], [0.0, 2.958, 0.0], [3.371488, 0.0, 4.591321]], "positions": [[3.213104, 0.0, 0.978586], [10.453659, 1.479, 0.957047], [12.804857, 0.0, 0.971766], [5.528813, 1.479, 0.986567], [8.090996, 0.0, 1.1694], [15.208325, 1.479, 1.220449], [9.678705, -0.0, 3.413154], [2.48955, 1.479, 3.399116], [5.014327, -0.0, 3.645226], [12.228328, 1.479, 3.604377], [14.536951, 0.0, 3.568071], [7.32262, 1.479, 3.627262], [4.88252, 0.0, 0.008225], [12.11879, 1.479, 0.01026], [12.887188, 0.0, 4.5588], [5.641974, 1.479, 4.615317], [14.390964, 0.0, 1.763645], [7.18686, 1.479, 1.763884], [3.386939, 0.0, 2.830987], [10.579333, 1.479, 2.821074]]}}], "superlattice": {"thicknesses_A": {"β-Al₁.₂₅Ga₀.₇₅O₃": 13.8, "β-Al₁.₅In₀.₂₅Ga₀.₂₅O₃": 14.0}, "atoms_held": [1, 4, 7, 10, 13, 16, 19, 22, 25, 28, 31, 34, 37, 40, 43, 46, 49, 52, 55, 58, 61, 64, 67, 70, 73, 76, 79, 82, 85, 88, 91, 94, 97, 100, 103, 106, 109, 112, 115, 118], "structure_before_relaxing_A": {"symbols": ["O", "O", "O", "O", "O", "O", "O", "O", "O", "O", "O", "O", "O", "O", "O", "O", "O", "O", "O", "O", "O", "O", "O", "O", "O", "O", "O", "O", "O", "O", "O", "O", "O", "O", "O", "O", "Al", "Al", "Al", "Al", "Al", "Al", "Al", "Al", "Al", "Al", "Al", "Al", "Al", "Al", "Al", "Ga", "Ga", "Ga", "Ga", "Ga", "Ga", "Ga", "Ga", "Ga", "O", "O", "O", "O", "O", "O", "O", "O", "O", "O", "O", "O", "O", "O", "O", "O", "O", "O", "O", "O", "O", "O", "O", "O", "O", "O", "O", "O", "O", "O", "O", "O", "O", "O", "O", "O", "In", "In", "In", "Al", "Al", "Al", "Al", "Al", "Al", "Al", "Al", "Al", "Al", "Al", "Al", "Ga", "Ga", "Ga", "Al", "Al", "Al", "Al", "Al", "Al"], "cell": [[14.392992, 0.0, 0.0], [0.0, 2.958, 0.0], [5.830437, 0.0, 27.755244]], "positions": [[3.213104, 0.0, 0.978586], [6.584592, 0.0, 5.569907], [9.95608, 0.0, 10.161228], [10.453659, 1.479, 0.957047], [13.825147, 1.479, 5.548368], [2.803643, 1.479, 10.139689], [12.804857, 0.0, 0.971766], [1.783353, 0.0, 5.563087], [5.154841, 0.0, 10.154408], [5.528813, 1.479, 0.986567], [8.900301, 1.479, 5.577888], [12.271789, 1.479, 10.169209], [8.090996, 0.0, 1.1694], [11.462484, 0.0, 5.760721], [14.833972, 0.0, 10.352042], [0.815333, 1.479, 1.220449], [4.186821, 1.479, 5.81177], [7.558309, 1.479, 10.403091], [9.678705, 0.0, 3.413154], [13.050193, 0.0, 8.004475], [16.421681, 0.0, 12.595796], [2.48955, 1.479, 3.399116], [5.861038, 1.479, 7.990437], [9.232526, 1.479, 12.581758], [5.014327, 0.0, 3.645226], [8.385815, 0.0, 8.236547], [11.757303, 0.0, 12.827868], [12.228328, 1.479, 3.604377], [15.599816, 1.479, 8.195698], [4.578312, 1.479, 12.787019], [14.536951, 0.0, 3.568071], [3.515447, 0.0, 8.159392], [6.886935, 0.0, 12.750713], [7.32262, 1.479, 3.627262], [10.694108, 1.479, 8.218583], [14.065596, 1.479, 12.809904], [4.88252, 0.0, 0.008225], [8.254008, 0.0, 4.599546], [11.625496, 0.0, 9.190867], [12.11879, 1.479, 0.01026], [1.097286, 1.479, 4.601581], [4.468774, 1.479, 9.192902], [12.887188, 0.0, 4.5588], [16.258676, 0.0, 9.150121], [5.237172, 0.0, 13.741442], [5.641974, 1.479, 4.615317], [9.013462, 1.479, 9.206638], [12.38495, 1.479, 13.797959], [14.390964, 0.0, 1.763645], [3.36946, 0.0, 6.354966], [6.740948, 0.0, 10.946287], [7.18686, 1.479, 1.763884], [10.558348, 1.479, 6.355205], [13.929836, 1.479, 10.946526], [3.386939, 0.0, 2.830987], [6.758427, 0.0, 7.422308], [10.129915, 0.0, 12.013629], [10.579333, 1.479, 2.821074], [13.950821, 1.479, 7.412395], [2.929317, 1.479, 12.003716], [13.146859, 0.0, 14.872218], [16.516514, 0.0, 19.532645], [5.493177, 0.0, 24.193072], [6.219301, 1.479, 14.731401], [9.588956, 1.479, 19.391828], [12.958611, 1.479, 24.052255], [8.489491, 0.0, 14.754705], [11.859146, 0.0, 19.415132], [15.228801, 0.0, 24.075559], [15.714155, 1.479, 15.018067], [4.690818, 1.479, 19.678494], [8.060473, 1.479, 24.338921], [3.894056, 0.0, 14.951475], [7.263711, 0.0, 19.611902], [10.633366, 0.0, 24.272329], [10.830212, 1.479, 15.060085], [14.199867, 1.479, 19.720512], [17.569522, 1.479, 24.380939], [5.678391, 0.0, 17.054938], [9.048046, 0.0, 21.715365], [12.417701, 0.0, 26.375792], [12.613968, 1.479, 17.203171], [15.983623, 1.479, 21.863598], [19.353278, 1.479, 26.524025], [14.934069, 0.0, 17.53908], [18.303724, 0.0, 22.199507], [7.280387, 0.0, 26.859934], [7.996359, 1.479, 17.408578], [11.366014, 1.479, 22.069005], [14.735669, 1.479, 26.729432], [10.27861, 0.0, 17.390795], [13.648265, 0.0, 22.051222], [17.01792, 0.0, 26.711649], [17.277125, 1.479, 17.399338], [6.253788, 1.479, 22.059765], [9.623443, 1.479, 26.720192], [15.052848, 0.0, 13.758758], [4.029511, 0.0, 18.419185], [7.399166, 0.0, 23.079612], [7.854764, 1.479, 13.741401], [11.224419, 1.479, 18.401828], [14.594074, 1.479, 23.062255], [8.663032, 0.0, 18.383496], [12.032687, 0.0, 23.043923], [15.402342, 0.0, 27.70435], [15.594824, 1.479, 18.486442], [18.964479, 1.479, 23.146869], [2.110705, 1.479, 0.052052], [10.05357, 0.0, 15.590055], [13.423225, 0.0, 20.250482], [16.79288, 0.0, 24.910909], [17.41946, 1.479, 15.564488], [6.396123, 1.479, 20.224915], [9.765778, 1.479, 24.885342], [13.40356, 0.0, 16.659681], [16.773215, 0.0, 21.320108], [5.749878, 0.0, 25.980535], [6.478183, 1.479, 16.515354], [9.847838, 1.479, 21.175781], [13.217493, 1.479, 25.836208]]}, "structure_after_relaxing_A": {"symbols": ["O", "O", "O", "O", "O", "O", "O", "O", "O", "O", "O", "O", "O", "O", "O", "O", "O", "O", "O", "O", "O", "O", "O", "O", "O", "O", "O", "O", "O", "O", "O", "O", "O", "O", "O", "O", "Al", "Al", "Al", "Al", "Al", "Al", "Al", "Al", "Al", "Al", "Al", "Al", "Al", "Al", "Al", "Ga", "Ga", "Ga", "Ga", "Ga", "Ga", "Ga", "Ga", "Ga", "O", "O", "O", "O", "O", "O", "O", "O", "O", "O", "O", "O", "O", "O", "O", "O", "O", "O", "O", "O", "O", "O", "O", "O", "O", "O", "O", "O", "O", "O", "O", "O", "O", "O", "O", "O", "In", "In", "In", "Al", "Al", "Al", "Al", "Al", "Al", "Al", "Al", "Al", "Al", "Al", "Al", "Ga", "Ga", "Ga", "Al", "Al", "Al", "Al", "Al", "Al"], "cell": [[14.392992, 0.0, 0.0], [0.0, 2.958, 0.0], [5.830437, 0.0, 27.755244]], "positions": [[3.21281, -0.0, 0.930226], [6.584592, 0.0, 5.569907], [9.945916, -0.0, 10.158355], [10.436665, 1.479, 0.924447], [13.825147, 1.479, 5.548368], [2.816715, 1.479, 10.093179], [12.799589, -0.0, 0.940739], [1.783353, 0.0, 5.563087], [5.135731, 0.0, 10.174149], [5.563625, 1.479, 0.938311], [8.900301, 1.479, 5.577888], [12.242904, 1.479, 10.152196], [8.097185, -0.0, 1.162574], [11.462484, 0.0, 5.760721], [14.842353, 0.0, 10.372795], [0.813532, 1.479, 1.229833], [4.186821, 1.479, 5.81177], [7.545961, 1.479, 10.398797], [9.67772, -0.0, 3.407123], [13.050193, 0.0, 8.004475], [16.657625, -0.0, 12.498559], [2.49349, 1.479, 3.394492], [5.861038, 1.479, 7.990437], [9.219776, 1.479, 12.574956], [5.001038, -0.0, 3.628997], [8.385815, 0.0, 8.236547], [11.667196, 0.0, 12.915333], [12.215961, 1.479, 3.596144], [15.599816, 1.479, 8.195698], [4.712587, 1.479, 12.812671], [14.529842, -0.0, 3.56497], [3.515447, 0.0, 8.159392], [6.939883, 0.0, 12.760606], [7.318222, 1.479, 3.623392], [10.694108, 1.479, 8.218583], [13.870755, 1.479, 12.748724], [4.913187, -0.0, -0.031189], [8.254008, 0.0, 4.599546], [11.608005, -0.0, 9.171928], [12.115014, 1.479, -0.029822], [1.097286, 1.479, 4.601581], [4.464016, 1.479, 9.160634], [12.881653, -0.0, 4.5436], [16.258676, 0.0, 9.150121], [5.332555, 0.0, 13.783857], [5.631291, 1.479, 4.596278], [9.013462, 1.479, 9.206638], [12.266988, 1.479, 13.889567], [14.384027, -0.0, 1.749777], [3.36946, 0.0, 6.354966], [6.738529, 0.0, 10.958259], [7.201021, 1.479, 1.756213], [10.558348, 1.479, 6.355205], [13.896821, 1.479, 10.89751], [3.371949, -0.0, 2.786661], [6.758427, 0.0, 7.422308], [10.109114, -0.0, 12.010212], [10.570543, 1.479, 2.788046], [13.950821, 1.479, 7.412395], [3.140781, 1.479, 11.914436], [13.151216, 0.0, 14.916631], [16.516514, 0.0, 19.532645], [5.504349, -0.0, 24.193063], [6.245532, 1.479, 14.773756], [9.588956, 1.479, 19.391828], [12.942779, 1.479, 24.101235], [8.502589, 0.0, 14.783125], [11.859146, 0.0, 19.415132], [15.246892, -0.0, 24.057977], [15.694027, 1.479, 15.037151], [4.690818, 1.479, 19.678494], [8.094434, 1.479, 24.357815], [3.90263, 0.0, 14.977369], [7.263711, 0.0, 19.611902], [10.623405, -0.0, 24.244816], [10.835824, 1.479, 15.065008], [14.199867, 1.479, 19.720512], [17.582321, 1.479, 24.388131], [5.690482, 0.0, 17.077354], [9.048046, 0.0, 21.715365], [12.199987, 0.0, 26.47352], [12.617336, 1.479, 17.214566], [15.983623, 1.479, 21.863598], [19.365721, 1.479, 26.525756], [14.946169, 0.0, 17.554201], [18.303724, 0.0, 22.199507], [7.351138, -0.0, 26.796338], [8.014516, 1.479, 17.418691], [11.366014, 1.479, 22.069005], [14.61147, 1.479, 26.722785], [10.287753, 0.0, 17.398211], [13.648265, 0.0, 22.051222], [16.966726, -0.0, 26.707316], [17.278333, 1.479, 17.402955], [6.253788, 1.479, 22.059765], [9.813071, 1.479, 26.770037], [15.01781, 0.0, 13.775885], [4.029511, 0.0, 18.419185], [7.414593, 0.0, 23.098648], [7.865339, 1.479, 13.78391], [11.224419, 1.479, 18.401828], [14.59762, 1.479, 23.090149], [8.670241, 0.0, 18.400944], [12.032687, 0.0, 23.043923], [15.314988, -0.0, 27.678347], [15.605418, 1.479, 18.503812], [18.964479, 1.479, 23.146869], [2.220242, 1.479, -0.036348], [10.062915, 0.0, 15.609316], [13.423225, 0.0, 20.250482], [16.795227, -0.0, 24.903714], [17.403455, 1.479, 15.5675], [6.396123, 1.479, 20.224915], [9.805158, 1.479, 24.922549], [13.417229, 0.0, 16.699085], [16.773215, 0.0, 21.320108], [5.767636, -0.0, 25.978998], [6.489611, 1.479, 16.555552], [9.847838, 1.479, 21.175781], [13.035276, 1.479, 25.920187]]}}, "run_times": ["r²SCAN relaxation of a strained layer in the DFT code, 2 runs (20 atoms): 25 to 39 s each on 16 vCPUs (AMD EPYC, Intel Xeon).", "r²SCAN bands and permittivity of a strained layer in the DFT code, 2 runs (20 atoms): 46 to 48 s each on 16 vCPUs (AMD EPYC).", "r²SCAN, HSE06, dielectric-dependent hybrid and spin–orbit levels of a strained layer in the DFT code, 2 runs (20 atoms): 53 to 69 s each on 16 vCPUs (Intel Xeon).", "r²SCAN relaxation of the superlattice (120 atoms): 103 s on 16 vCPUs (Intel Xeon)."]}